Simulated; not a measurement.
{"formula": "Sc3CSb", "space_group": "Cmcm", "property": "orbital make-up of the electronic states", "method": {"name": "r²SCAN, with Löwdin's projections of the states", "program": "our DFT code", "known_error": "In our tests on 61 crystals, our DFT code and VASP agreed within 0.05 eV on a centre and 1 point on a share nine times in ten, but another choice of orbitals often changes a share by 10 to 60% of itself, and typically moves a centre by 0.1 eV, or by 0.3 for an early metal's d and 0.7 for a metal's p."}, "notes": ["Our DFT code projects the states on free atoms' orbitals, made orthogonal by Löwdin's method, and our own script averages over energy, so counts and shares are approximate.", "A shell's centre is the mean energy of the middle 80% of its filled states, over all its element's atoms, and its marks are the means around their 10% and 90% points. Its count includes its share of the bonds, so a formally empty shell has one too.", "Energies are from the Fermi level, and states are counted down to −17 eV. A shell may have gaps between its marks, so its centre is a mean and needn't be a level. Weight in a distant band can pull a mark far out, and the centre too.", "Densities of states are of both spins, and are converged to about 5%, except beside narrow peaks and in dips. Those at the Fermi level are averaged over about 0.1 eV, so beside a steep edge they take in its tail.", "The rest of the states lies in shells that aren't named, such as most elements' outer s, or in no orbital, as between the atoms. Most metals' empty p shells aren't projected on, so their neighbours' counts and shares take in part of that weight.", "The d shell of Sc is wide enough to take in part of the neighbours' states, so its weight in the filled states and at the Fermi level can be too high.", "These states are calculated without spin–orbit coupling, which would split Sb 5p."], "structure": {"cell": {"a": 3.512, "b": 11.98, "c": 9.037}, "sites": [["Sc", "4c", 0, 0.036, 0.25], ["Sc", "8f", 0, 0.38, 0.0402], ["C", "4a", 0, 0, 0], ["Sb", "4c", 0, 0.7484, 0.25]], "relaxed_in": "r²SCAN", "starting_structure": "a calculated one from the Open Quantum Materials Database"}, "values": {"filled_shells": {"Sc 3d": {"electrons_per_atom": 1.8, "centre_eV": -1.95, "lower_mark_eV": null, "upper_mark_eV": -0.2}, "C 2p": {"electrons_per_atom": 3.5, "centre_eV": -2.44, "lower_mark_eV": -3.8, "upper_mark_eV": -1.7}, "Sb 5s": {"electrons_per_atom": 1.6, "centre_eV": -9.96, "lower_mark_eV": -10.9, "upper_mark_eV": -7.7}, "Sb 5p": {"electrons_per_atom": 3.9, "centre_eV": -3.29, "lower_mark_eV": -4.7, "upper_mark_eV": -1.7}}, "states_at_the_fermi_level_per_eV_per_atom": 0.66, "mean_states_per_eV_per_atom_in_ranges_from_the_fermi_level": {"−1.5 to 0 eV": 0.38, "−0.3 to 0 eV": 0.76, "0 to 0.3 eV": 0.6, "0 to 1.5 eV": 0.59}, "shares_at_the_fermi_level_percent": {"Sc 3d": 82, "Sb 5p": 6, "C 2p": 2, "the rest": 10}, "states_at_the_fermi_level_per_eV_per_atom_of_its_element": {"Sc 3d": 0.91, "C 2p": 0.071, "Sb 5s": 0.008, "Sb 5p": 0.19}}, "ground_state": {"method": "r²SCAN", "program": "our DFT code", "energy_above_hull_meV_per_atom": 35, "magnetic_order": "none"}, "notes_on_the_results": {"notes": ["Part of Sc 3d lies far down, among the s bands, which pull its lower mark down to −6.5 eV, so that isn't given as a value.", "Within 1.5 eV of the Fermi level the density of states, per eV and atom and averaged over about 0.1 eV, is highest (0.94) at −0.35 eV. Within 1.5 eV of the Fermi level it is lowest (0.096) at −1.30 eV.", "The remaining notes are on the crystal's structure and ground state.", "The crystal lies 35 meV per atom above another structure of this formula, one from OQMD in space group Pm-3m."]}, "run_times": {"this_property": ["Our DFT code, r²SCAN single point with density of states (10 atoms, 484 k-points, 2,888-point k-mesh for the density of states): 70 s on 16 vCPUs (Intel Xeon)."]}}